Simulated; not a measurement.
{"formula": "La2O3", "space_group": "R-3", "property": "refractive index and optical absorption", "method": {"name": "r²SCAN by independent particles, moved to HSE06's gap, without excitons, local fields, phonons or spin–orbit coupling", "program": "dft", "known_error": "In our tests on 54 crystals with direct gaps over 1.2 eV, it missed the refractive index measured below the gap by 3% on average, while Abbe numbers were about a quarter too high, and absorption near the edge was often only half the measured."}, "notes": ["r²SCAN misplaces the f levels of La, so the transitions from or to them are unreliable.", "The remaining notes are on the crystal's structure and ground state.", "The gap in r²SCAN is typically 20 to 30% too narrow, by our tests."], "structure": {"cell": {"a": 6.272, "c": 16.626}, "sites": [["La", "3a", 0, 0, 0], ["La", "3b", 0, 0, 0.5], ["La", "6c", 0, 0, 0.2084], ["O", "18f", 0.019, 0.2979, 0.0986]], "relaxed_in": "r²SCAN", "starting_structure": "a calculated one from the Alexandria database"}, "values": {"refractive_index_at_long_wavelengths": 1.94, "electronic_permittivity": 3.78, "refractive_index_at_589_nm": 1.98, "refractive_index_at_589_nm_by_polarisation": {"across c": 2.0, "along c": 1.94}, "birefringence_at_long_wavelengths": 0.055, "birefringence_at_589_nm": 0.058, "abbe_number": 35, "onset_of_direct_absorption_at_1_per_μm_eV": 5.5, "onset_above_band_gap_eV": 0.55, "onset_of_direct_absorption_at_10_per_μm_eV": 5.65, "direct_absorption_at_589_nm_per_μm": 0, "efficiency_of_an_ideal_solar_cell_0.5_μm_thick_by_direct_absorption_percent": 0.0}, "measured": ["Measured on La2O3 (P-3m1): electronic permittivity 4 (from refractive index squared).", "Measured on La2O3 (P-3m1): electronic permittivity 4 (refractive index squared).", "Measured on La2O3 (phase not stated): refractive index 1.88 (at 525 nm, approximate, for 500-550 nm).", "Measured on La2O3 (P-3m1): refractive index 1.89 (at 2000 nm).", "Measured on La2O3 (P-3m1): refractive index 2.03 (at 589 nm, only one index listed).", "Measured on La2O3 (P-3m1): refractive index 2.", "Measured on La2O3 (P-3m1): refractive index 2.03 (at 589 nm)."], "ground_state": {"method": "r²SCAN", "program": "dft", "energy_above_hull_meV_per_atom": 102, "magnetic_order": "none"}, "notes_on_the_results": {"notes": ["Every transition is moved up by 0.94 eV, which makes the least direct gap 5.20 eV, as in HSE06. The band gap in HSE06 is 4.95 eV, and without phonons nothing is absorbed between the two.", "The transition across r²SCAN's least direct gap, at Γ, is weak: its Kane energy 2|p|²/m is 0.09 eV, as a mean over polarisations (0.00 across c and 0.28 along c). The first transition at that point whose mean Kane energy is 1 eV or more lies 0.32 eV higher.", "Direct absorption that is under 1 per μm, but can still matter in a thick piece, begins at the least direct gap of 5.20 eV.", "The polarisations' onsets lie close together: their spread, from where one reaches 1 per μm to where all do, is 0.04 eV.", "Up to 12 eV, the mean ε₂, smoothed by 0.1 eV, has peaks of 5.7 at 7.0 eV and 4.7 at 10.3 eV.", "The onsets share the error of HSE06's gap. In our tests on crystals other than halides to which it gave 4 to 6 eV, HSE06 missed 14 measured band gaps by 0.4 eV on average, nearly always too narrow, and 28 edges of absorption by as much, either way.", "The remaining notes are on the crystal's structure and ground state.", "The crystal lies 102 meV per atom above another structure of this formula, one from the Materials Project in space group P-3m1."]}, "run_times": {"this_property": ["HSE06 single point with band energies (10 atoms, 3×3×3 k-mesh, bands at 4 k-points): 13 s on 16 vCPUs (AMD EPYC).", "r²SCAN single point with independent-particle optics (10 atoms, 98 k-points, 126 bands, k·p interpolation between the k-points): 48 s on 4 vCPUs (AMD EPYC).", "r²SCAN single point with independent-particle optics (10 atoms, 98 k-points, 1 k-point for the optics, 69 empty bands): 10 s on 4 vCPUs (AMD EPYC).", "Together these used 7.3 vCPU-minutes."]}}